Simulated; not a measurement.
{"formula": "Hf3Zr3FeSn2", "space_group": "P-62m", "property": "Mössbauer parameters", "of": {"nucleus": "119Sn"}, "method": {"name": "r²SCAN", "program": "dft", "known_error": "In our tests its isomer shifts missed 27 measured ones by 0.12 mm/s on average, and its splittings were typically a quarter off, and too large for tin(II)."}, "notes": ["The parameters are for atoms at rest. Velocities are for the γ ray of 23.87 keV. The splitting has the sign of eQVzz, for the excited level's tabulated quadrupole moment Q of −132 mb (Stone, IAEA, INDC(NDS)-0833, 2021).", "The hyperfine field rests on the calculated magnetic order, leaves out its orbital and dipolar parts, and isn't given as a value. At Sb in Pd₂MnSb it was 15% too large (Phys. Rev. C 13, OSTI 7362589).", "The isomer shift is against CaSnO₃ or SnO₂, from the density at the nucleus by a straight line that is fitted to the measured shifts of 27 sites. How well it ranks similar crystals hasn't been tested.", "Spin–orbit coupling is left out, which can move the gradients at and beside Hf and Sn. In our tests it moved some heavy elements' by next to nothing, and Bi's in Bi₂Se₃ by over half.", "The gradients are those of the magnetic state, whose order, uneven filling of the orbitals or slight distortion can give a site a gradient or an asymmetry that the structure's symmetry forbids.", "The remaining notes are on the crystal's structure and ground state.", "r²SCAN puts the magnetic metals Cr, Fe and Co too low in energy beside many of their compounds, so one that has been made can seem unstable, most of all where that element is among its competing phases.", "r²SCAN can give a metal moments that are too large, or that the real one lacks, and can choose the wrong order."], "caution": "The crystal's structure or ground state is in some doubt; see the notes after the results.", "structure": {"cell": {"a": 7.891, "c": 3.537}, "sites": [["Hf", "3f", 0.2393, 0, 0], ["Zr", "3g", 0.6069, 0, 0.5], ["Fe", "1b", 0, 0, 0.5], ["Sn", "2c", "1/3", "2/3", 0]], "relaxed_in": "r²SCAN", "starting_structure": "a calculated one from the Open Quantum Materials Database"}, "values": {"sites": {"Sn": {"isomer_shift_mm_per_s": 1.7, "quadrupole_splitting_mm_per_s": -1.1, "Vzz_1e21_V_per_m2": 13.2, "asymmetry": 0.06, "Vzz_axis": "along c", "contact_hyperfine_field_T": null}}}, "ground_state": {"method": "r²SCAN", "program": "dft", "energy_above_hull_meV_per_atom": 25, "magnetic_order": "antiferromagnetic"}, "notes_on_the_results": {"notes": ["At Sn the calculation gives a contact hyperfine field of size 1.7 T.", "By Löwdin's projections, Sn's valence shell holds 1.32 s and 3.18 p electrons, of which the p orbital along the axis of Vzz holds 0.94 electrons, and the two across it 1.12 each on average. These counts move charge from anions to cations, so they compare only between sites with like neighbours, and to about 0.03 electron. In our tests an imbalance of under 0.2 electron followed the gradient poorly. In a few test crystals an s electron was worth about +3.6 mm/s of shift, and a p electron −0.4.", "The remaining notes are on the crystal's structure and ground state.", "In its magnetic order, a distortion strains the crystal by up to 0.5% and shifts atoms by up to 0.09 Å, which is averaged out in the structure that is given."]}, "run_times": {"this_property": ["r²SCAN single point with electric field gradients, 2 runs (18 atoms, spin-polarised): 2.1 min (240 k-points) and 3.4 min (504 k-points) on 16 vCPUs (AMD EPYC).", "r²SCAN single point (18 atoms, 336 k-points, spin-polarised): 4.3 min on 16 vCPUs (AMD EPYC).", "Together these used 2.6 vCPU-hours."]}}